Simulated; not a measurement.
{"formula": "AgCl", "space_group": "Fm-3m", "property": "an insulator's gap by self-consistent GW, the same whatever the starting functional", "method": {"name": "QSGW, starting from the crystal as relaxed in r²SCAN", "program": "VASP 6.6.1; our DFT code", "as_run": ["QSGW, by VASP on top of our DFT code's G₀W₀, on the structure that r²SCAN relaxed in our DFT code, without spin–orbit coupling or phonons. Starting from HSE06, the levels and orbitals are iterated in both G and the screening."], "by_quantity": ["band gap, least direct gap: QSGW"], "in_general": "Quasiparticle self-consistent GW iterates the levels and orbitals until they reproduce themselves, so it doesn't depend on the starting functional. Its screening lacks the attraction between electrons and holes and is too weak, so its gaps were 0.55 eV wider than measured ones on average over 154 crystals (Großmann and colleagues, 2025). Spin–orbit coupling and phonons, which both narrow gaps, are left out. Our DFT code calculates the first step and VASP the further cycles. Our own scripts extrapolate the first step in plane waves and k-points, add the cycles' change, corrected for their coarse mesh, and interpolate onto denser bands."}, "notes": ["QSGW, by VASP on top of our DFT code's G₀W₀, on the structure that r²SCAN relaxed in our DFT code, without spin–orbit coupling or phonons. Starting from HSE06, the levels and orbitals are iterated in both G and the screening."], "values": {"band_gap_by_QSGW_in_eV": 3.84, "least_direct_gap_by_QSGW_in_eV": 5.8}, "structure": {"cell": {"a": 5.545}, "sites": [["Ag", "4a", 0, 0, 0], ["Cl", "4b", 0.5, 0.5, 0.5]], "relaxed_in": "r²SCAN", "starting_structure": "a measured one from the Crystallography Open Database"}, "notes_on_the_results": {"notes": ["Band gap by QSGW: 3.84 eV, indirect, from L to Γ. The least direct gap is 5.80 eV, at a point near k = (0.06, 0, 0). Here k is in the reciprocal axes of the conventional cell.", "Between the two edge states HSE06 gives a gap of 2.41 eV, one step of GW from it gives 3.14 and QSGW gives 3.84."], "on_the_method": {"caveats": ["The numerical error is about ±0.10 eV, its largest part from the cycles' basis."], "uncertainty_of_the_calculation": {"band gap": "0.1 eV"}}}, "run_times": {"this_calculation": ["Our DFT code, G₀W₀@HSE06 quasiparticle energies with their ground state, 2 runs (2 atoms, 110 bands, 100 eV screening cutoff): 27 s (128 k-points) and 2.0 min (8×8×8 k-mesh) on 4 vCPUs (Intel Xeon).", "Our DFT code, G₀W₀@r²SCAN quasiparticle energies with their ground state, 4 runs (2 atoms, 2×2×2 k-mesh): from 2 s (110 bands, 100 eV screening cutoff) to 89 s (1,436 bands, 600 eV screening cutoff) on 4 vCPUs (Intel Xeon), summing to 2.1 min.", "Our DFT code, r²SCAN single point with band energies (2 atoms, 6×6×6 k-mesh, bands at 25 k-points): 3 s on 4 vCPUs (Intel Xeon)."]}}